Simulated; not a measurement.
{"formula": "Hg4Te3S", "space_group": "P-4m2", "property": "lattice thermal conductivity", "of": {"temperature_K": 300}, "method": {"name": "harmonic phonons by finite displacements in r²SCAN+rVV10", "program": "Our DFT code for the forces and phonopy 4.13 for the interpolation, with our own scripts for the force constants and sums", "known_error": "In our tests of r²SCAN, 11 of 136 crystals with a measured structure had an imaginary mode, and in 7 crystals whose lowest mode was at 20i to 73i cm⁻¹, VASP's lay within 9 cm⁻¹ of it."}, "notes": ["The electrons are smeared by 0.15 eV, which weakens any anomaly that comes from the Fermi surface.", "In a metal an imaginary mode can depend on the functional: in our test on a compound without moments, one of about 70i cm⁻¹ in r²SCAN was a real 75 in PBEsol.", "The k-points can move a metal's low modes far: in our tests a denser mesh raised one by half in one metal, and made a large imaginary one real in another.", "The values leave out spin–orbit coupling."], "caution": "The crystal's structure or ground state is in some doubt; see the notes after the results.", "values": {"conductivity_W_per_m_K": null}, "structure": {"cell": {"a": 4.521, "c": 12.639}, "sites": [["Hg", "2g", 0, 0.5, 0.1328], ["Hg", "2g", 0, 0.5, 0.6036], ["Te", "1a", 0, 0, 0], ["Te", "2f", 0.5, 0.5, 0.2648], ["S", "1d", 0, 0, 0.5]], "relaxed_in": "r²SCAN+rVV10", "starting_structure": "a calculated one, made by putting other elements into a structure from the Materials Project or the Crystallography Open Database and relaxing it with the learned potential PET-OMat"}, "ground_state": {"method": "r²SCAN+rVV10", "program": "our DFT code", "energy_above_hull_meV_per_atom": 30, "magnetic_order": "none"}, "notes_on_the_results": {"notes": ["No conductivity was calculated, since the Boltzmann equation needs every phonon to be real.", "There are imaginary modes at 2 of the 6 wavevectors that were calculated. The lowest calculated mode is 14i cm⁻¹ at M. It has 90% of its kinetic energy on Hg, and moves the atoms mostly perpendicular to c. So the crystal, as calculated, would probably distort at 0 K, unless zero-point motion prevents it. Heat can make such a structure stable, which harmonic phonons can't show. The interpolation between the waves goes down to 32i cm⁻¹, which may be its own error.", "The remaining notes are on the crystal's structure and ground state.", "The ground state's bands, in r²SCAN+rVV10, touch or overlap only slightly, and that functional can close a real gap."]}, "run_times": {"this_property": ["Our DFT code, r²SCAN+rVV10 single point (8 atoms, 400 k-points): 43 s on 4 vCPUs (AMD EPYC).", "Our DFT code, r²SCAN+rVV10 single point, 65 runs: from 24 s (8 atoms, 400 k-points) to 2.5 min (16 atoms, 512 k-points) on 16 vCPUs (AMD EPYC), summing to 86 min.", "phonopy, phonon spectrum and thermal properties from given force constants (8 atoms): 2 s on 4 vCPUs (AMD EPYC).", "phonopy, phonon density of states from given force constants (8 atoms): 2 s on 4 vCPUs (AMD EPYC).", "Together these used 23 vCPU-hours."]}}